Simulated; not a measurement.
{"formula": "La2CuScSe5", "space_group": "Cmc2_1", "property": "spontaneous polarisation and its reversal", "method": {"name": "r²SCAN, with a search for a non-polar structure from which the Berry phase could be followed, at 0 K", "program": "The DFT code, with our own scripts for that search", "known_error": "In our tests on eight crystals a second program repeated the reference's energy within about 4 meV per atom, but those references all had sound paths to their crystals, and lay less than 200 meV per atom above them."}, "notes": ["The reference was relaxed with its symmetry held, and is given with its own axes, origin and order of sites.", "Of four far references that were found, DFT was given only the two that a learned potential, PET-OMat, chose after relaxing each itself. No value here is the potential's.", "References were sought only in the crystal's primitive cell. An antipolar order that needs a larger cell wasn't tried, and could lie far lower, even below the crystal.", "The remaining notes are on the crystal's structure and ground state.", "r²SCAN puts Cu's and Ag's filled d levels too high, so such a compound's gap is typically 0.6 to 1.1 eV too narrow, and can close."], "caution": "Some of these results are doubtful; see the notes after them.", "values": {"spontaneous_polarisation_μC_per_cm2": null, "switching_barrier_upper_bound_meV_per_atom": null, "polar_well_depth_upper_bound_meV_per_atom": null, "ideal_switching_field_upper_bound_MV_per_cm": null, "reference_energy_above_the_crystal_meV_per_atom": 64.1, "reference_structure": {"space_group": "Cmcm", "cell": {"a": 4.171, "b": 17.039, "c": 12.216}, "sites": [["La", "8f", 0, 0.3863, 0.0694], ["Cu", "4c", 0, 0.0913, 0.25], ["Sc", "4c", 0, 0.6937, 0.25], ["Se", "4a", 0, 0, 0], ["Se", "4c", 0, 0.5273, 0.25], ["Se", "4c", 0, 0.8502, 0.25], ["Se", "8f", 0, 0.1975, 0.0985]]}}, "structure": {"cell": {"a": 4.074, "b": 17.507, "c": 12.113}, "sites": [["La", "4a", 0, 0.1115, 0], ["La", "4a", 0, 0.1253, 0.3783], ["Cu", "4a", 0, 0.4332, 0.238], ["Sc", "4a", 0, 0.1923, 0.6769], ["Se", "4a", 0, 0.0471, 0.6348], ["Se", "4a", 0, 0.2891, 0.0253], ["Se", "4a", 0, 0.3072, 0.3315], ["Se", "4a", 0, 0.3511, 0.6856], ["Se", "4a", 0, 0.499, 0.9101]], "relaxed_in": "r²SCAN", "starting_structure": "a calculated one from the Alexandria database"}, "ground_state": {"method": "r²SCAN", "program": "dft", "energy_above_hull_meV_per_atom": 0, "magnetic_order": "none"}, "notes_on_the_results": {"notes": ["No firm polarisation or barrier is given. The reference is a non-polar structure halfway to the reversed crystal, but it has no gap, or one under 0.15 eV, in r²SCAN (whose gaps are usually too narrow). Followed across the little gap that is left, its path gives a polarisation of 22.7 μC/cm² along +c and a barrier of 64.1 meV per atom, which are too unsure to be given as values. Each atom is taken straight to a nearby place of its kind in the reversed copy, so routes on which a group turns far, and most on which layers slide, aren't tried.", "With no firm path to it, a reference this high says little of how firmly the crystal is polar, and no depth is given for the polar well.", "The search went on to far references, which take a large shear, or a shift of over 1.2 Å for some atom or 0.56 Å as a root mean square. Their paths' values are printed only for comparison, since a real crystal may well not switch by so long a route.", "A far one, in space group P2_1/c, lies 418 meV per atom above the crystal. Its unrelaxed path's barrier is 472 meV per atom, and it carries 22.3 μC/cm²."]}, "run_times": {"this_property": ["r²SCAN relaxation, 6 runs (18 atoms): from 15 s (40 k-points, 2 steps) to 2.2 min (48 k-points, 28 steps) on 16 vCPUs (AMD EPYC), summing to 4.6 min.", "r²SCAN single point (18 atoms, 120 k-points): 47 s on 4 vCPUs (Intel Xeon).", "r²SCAN single point (18 atoms, 84 k-points): 18 s on 16 vCPUs (AMD EPYC).", "r²SCAN single point with band energies, 5 runs (18 atoms): from 14 s (81 k-points, bands at 15 k-points) to 38 s (48 k-points, bands at 110 k-points) on 16 vCPUs (AMD EPYC), summing to 1.9 min.", "r²SCAN single point with Berry-phase polarisation, 6 runs (18 atoms, 72 k-points): 29 to 79 s each on 4 vCPUs, summing to 6.8 min.", "r²SCAN single point with Berry-phase polarisation, 10 runs (18 atoms, 72 k-points): 21 to 70 s each on 16 vCPUs, summing to 5.3 min.", "The learned potential PET-OMat, screening of polarisation-switching paths (18 atoms, 4 paths): 22 s on 4 vCPUs (Intel Xeon).", "Together these used 3.8 vCPU-hours."]}}